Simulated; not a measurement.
{"material": "amorphous Si₀.₆Zn₀.₄O₀.₉₇N₀.₄₂ on GaN", "family": "amorphous insulators on GaN and silicon carbide", "design": {"channel": "GaN", "host": "Si", "guest": "Zn", "share": 0.4, "nitrogen": 0.3}, "what": "one periodic stack of amorphous Si₀.₆Zn₀.₄O₀.₉₇N₀.₄₂ and GaN(0001), with two interfaces", "formula": "Ga120Zn23H18N146O61Si34", "method": "Quenched from the melt with the learned potential PET-MAD, and partly relaxed in r²SCAN with the channel's inner planes held. The barriers use this stack's line-up, HSE06 edges for the channel, and dielectric-dependent PBE0 edges for the vibrating glass. The channel is two mirrored halves, whose backs are capped with hydrogen and face each other across a gap.", "check_against_measurements": {"summary": "Barriers for holes were compared with 18 photoemission values from three groups, mostly of simple oxides on GaN. A change of insulator within one group's values was 0.63 eV off, against 1.03 eV for predicting no change, but among the metal oxides alone it was hardly better than predicting no change. Barriers for electrons failed the same check (1.6 eV off, no better than no change), and oxynitrides, the interface's own dipole and the other properties are unchecked.", "properties": {"barrier for holes": {"bar": "missed, with an error in a change of 0.63 eV, where 0.5 was allowed and predicting no change gives 1.03", "least_change_taken_as_resolved": "0.65 eV"}}, "failed": {"barrier for electrons": "an error in a change of 1.63 eV, against a bar of 0.50 and 1.60 for predicting no change"}}, "known_limit": "Against 12 measured cases on GaN and SiC, ten of this method's conduction edges were within about 0.8 eV, as often high as low. MgO's was about 3 eV too low, and that of an oxide of Al and Ti 1.5 eV too high. So a change in the barrier for electrons between insulators was no better than predicting none.", "caveats": ["By our own rule, a cell is partly crystallised if its cations' strongest Bragg peak is over half a perfect crystal's. Glassy ones have 0.15 to 0.4 of it, and some lie between.", "The hybrid's gaps of these glasses can miss those of real films by about 2 eV either way. Silica's is 9.9 eV against a measured 8.9 (Afanas'ev and Stesmans, 2000), and MgO's barriers on GaN are 2.3 eV for holes and 0.1 for electrons, against a measured 1.2 and 2.8 (Supardan and colleagues, 2019)."], "against_photoemission": "This very pair wasn't compared. In the check's SiO₂ on GaN, the barrier for holes is within 0.1 eV of the median of 2 series of measurements (whose values span 1.2 eV). Nitrogen moves the valence edge, and this design may miss by another amount.", "quench_ps": 14.1, "partly_crystallised": false, "strongest_bragg_peak_of_the_cations": 0.227, "barriers_ev": {"electrons": 2.849, "holes": -0.638}, "r2scan_gap_at_one_k_point_ev": 0.199, "largest_force_left_ev_angstrom": 0.099, "structure_from_learned_potential": {"lattice_angstrom": [[9.567, 5.524, 0.0], [-9.567, 5.524, 0.0], [0.0, 0.0, 48.052]], "sites_fractional": [["Ga", 0.9956, 0.4942, 0.5817], ["Ga", 0.1689, 0.8283, 0.5813], ["Ga", 0.002, 0.9887, 0.5853], ["Ga", 0.1672, 0.3297, 0.576], ["Ga", 0.3324, 0.6625, 0.586], ["Ga", 0.3309, 0.1612, 0.5838], ["Ga", 0.5041, 0.4979, 0.5863], ["Ga", 0.6641, 0.8295, 0.5835], ["Ga", 0.4945, 0.9948, 0.5826], ["Ga", 0.6654, 0.33, 0.5818], ["Ga", 0.8369, 0.6647, 0.5831], ["Ga", 0.828, 0.1576, 0.5797], ["N", 0.1654, 0.6562, 0.57], ["N", 0.3332, 0.9982, 0.569], ["N", 0.1625, 0.16, 0.571], ["N", 0.3353, 0.498, 0.5716], ["N", 0.4959, 0.8272, 0.5703], ["N", 0.4985, 0.3305, 0.5711], ["N", 0.6685, 0.6653, 0.5712], ["N", 0.8374, 0.9944, 0.5712], ["N", 0.6624, 0.161, 0.5691], ["N", 0.8314, 0.4954, 0.5695], ["N", 0.0023, 0.8301, 0.5689], ["N", 0.9974, 0.3265, 0.5696], ["Ga", 0.1673, 0.6657, 0.5295], ["Ga", 0.3337, 0.9999, 0.5291], ["Ga", 0.1659, 0.1632, 0.5291], ["Ga", 0.3364, 0.5029, 0.5296], ["Ga", 0.4993, 0.8326, 0.5298], ["Ga", 0.4996, 0.3334, 0.5301], ["Ga", 0.6671, 0.6665, 0.5302], ["Ga", 0.8343, 0.998, 0.5297], ["Ga", 0.6648, 0.1657, 0.5287], ["Ga", 0.833, 0.5001, 0.5291], ["Ga", 0.0002, 0.8329, 0.5291], ["Ga", 0.9987, 0.3331, 0.5282], ["N", 0.0, 0.5, 0.5165], ["N", 0.1667, 0.8333, 0.5165], ["N", 0.0, 0.0, 0.5165], ["N", 0.1667, 0.3333, 0.5165], ["N", 0.3333, 0.6667, 0.5165], ["N", 0.3333, 0.1667, 0.5165], ["N", 0.5, 0.5, 0.5165], ["N", 0.6667, 0.8333, 0.5165], ["N", 0.5, 0.0, 0.5165], ["N", 0.6667, 0.3333, 0.5165], ["N", 0.8333, 0.6667, 0.5165], ["N", 0.8333, 0.1667, 0.5165], ["Ga", 0.0, 0.5, 0.4758], ["Ga", 0.1667, 0.8333, 0.4758], ["Ga", 0.0, 0.0, 0.4758], ["Ga", 0.1667, 0.3333, 0.4758], ["Ga", 0.3333, 0.6667, 0.4758], ["Ga", 0.3333, 0.1667, 0.4758], ["Ga", 0.5, 0.5, 0.4758], ["Ga", 0.6667, 0.8333, 0.4758], ["Ga", 0.5, 0.0, 0.4758], ["Ga", 0.6667, 0.3333, 0.4758], ["Ga", 0.8333, 0.6667, 0.4758], ["Ga", 0.8333, 0.1667, 0.4758], ["N", 0.1667, 0.6667, 0.4625], ["N", 0.3333, 1.0, 0.4625], ["N", 0.1667, 0.1667, 0.4625], ["N", 0.3333, 0.5, 0.4625], ["N", 0.5, 0.8333, 0.4625], ["N", 0.5, 0.3333, 0.4625], ["N", 0.6667, 0.6667, 0.4625], ["N", 0.8333, 1.0, 0.4625], ["N", 0.6667, 0.1667, 0.4625], ["N", 0.8333, 0.5, 0.4625], ["N", 0.0, 0.8333, 0.4625], ["N", 1.0, 0.3333, 0.4625], ["Ga", 0.1667, 0.6667, 0.4218], ["Ga", 0.3333, 1.0, 0.4218], ["Ga", 0.1667, 0.1667, 0.4218], ["Ga", 0.3333, 0.5, 0.4218], ["Ga", 0.5, 0.8333, 0.4218], ["Ga", 0.5, 0.3333, 0.4218], ["Ga", 0.6667, 0.6667, 0.4218], ["Ga", 0.8333, 1.0, 0.4218], ["Ga", 0.6667, 0.1667, 0.4218], ["Ga", 0.8333, 0.5, 0.4218], ["Ga", 0.0, 0.8333, 0.4218], ["Ga", 1.0, 0.3333, 0.4218], ["N", 0.0, 0.5, 0.4084], ["N", 0.1667, 0.8333, 0.4084], ["N", 0.0, 0.0, 0.4084], ["N", 0.1667, 0.3333, 0.4084], ["N", 0.3333, 0.6667, 0.4084], ["N", 0.3333, 0.1667, 0.4084], ["N", 0.5, 0.5, 0.4084], ["N", 0.6667, 0.8333, 0.4084], ["N", 0.5, 0.0, 0.4084], ["N", 0.6667, 0.3333, 0.4084], ["N", 0.8333, 0.6667, 0.4084], ["N", 0.8333, 0.1667, 0.4084], ["Ga", 0.0, 0.5, 0.3677], ["Ga", 0.1667, 0.8333, 0.3677], ["Ga", 0.0, 0.0, 0.3677], ["Ga", 0.1667, 0.3333, 0.3677], ["Ga", 0.3333, 0.6667, 0.3677], ["Ga", 0.3333, 0.1667, 0.3677], ["Ga", 0.5, 0.5, 0.3677], ["Ga", 0.6667, 0.8333, 0.3677], ["Ga", 0.5, 0.0, 0.3677], ["Ga", 0.6667, 0.3333, 0.3677], ["Ga", 0.8333, 0.6667, 0.3677], ["Ga", 0.8333, 0.1667, 0.3677], ["N", 0.1667, 0.6667, 0.3544], ["N", 0.3333, 1.0, 0.3544], ["N", 0.1667, 0.1667, 0.3544], ["N", 0.3333, 0.5, 0.3544], ["N", 0.5, 0.8333, 0.3544], ["N", 0.5, 0.3333, 0.3544], ["N", 0.6667, 0.6667, 0.3544], ["N", 0.8333, 1.0, 0.3544], ["N", 0.6667, 0.1667, 0.3544], ["N", 0.8333, 0.5, 0.3544], ["N", 0.0, 0.8333, 0.3544], ["N", 1.0, 0.3333, 0.3544], ["H", 0.3333, 1.0, 0.3332], ["H", 0.1667, 0.1667, 0.3332], ["H", 0.3333, 0.5, 0.3332], ["H", 0.5, 0.8333, 0.3332], ["H", 0.6667, 0.6667, 0.3332], ["H", 0.6667, 0.1667, 0.3332], ["H", 0.8333, 0.5, 0.3332], ["H", 0.0, 0.8333, 0.3332], ["H", 1.0, 0.3333, 0.3332], ["Ga", 0.9968, 0.5036, 0.0023], ["Ga", 0.1757, 0.8461, 0.0012], ["Ga", 0.0137, 0.007, 0.9965], ["Ga", 0.1638, 0.3451, 0.9936], ["Ga", 0.3351, 0.6758, 0.0041], ["Ga", 0.3402, 0.1776, 0.0032], ["Ga", 0.5085, 0.5096, 0.999], ["Ga", 0.6653, 0.8348, 0.9984], ["Ga", 0.5045, 0.0088, 0.0014], ["Ga", 0.6674, 0.338, 0.0012], ["Ga", 0.8405, 0.68, 0.9997], ["Ga", 0.8353, 0.1681, 0.0025], ["N", 0.1642, 0.671, 0.014], ["N", 0.3408, 0.0108, 0.016], ["N", 0.1689, 0.1805, 0.0112], ["N", 0.3352, 0.5043, 0.0109], ["N", 0.5051, 0.8397, 0.0143], ["N", 0.5066, 0.3451, 0.0137], ["N", 0.6728, 0.6759, 0.0131], ["N", 0.8385, 0.9997, 0.0105], ["N", 0.6708, 0.1736, 0.0147], ["N", 0.8312, 0.5085, 0.0135], ["N", 0.0066, 0.8417, 0.0137], ["N", 0.002, 0.3381, 0.0133], ["Ga", 0.1657, 0.6675, 0.0548], ["Ga", 0.3343, 0.0009, 0.0553], ["Ga", 0.1654, 0.1686, 0.0528], ["Ga", 0.3328, 0.4984, 0.0531], ["Ga", 0.502, 0.8349, 0.0547], ["Ga", 0.5013, 0.3352, 0.0545], ["Ga", 0.6677, 0.668, 0.0538], ["Ga", 0.8344, 0.9987, 0.0531], ["Ga", 0.6668, 0.1674, 0.0548], ["Ga", 0.8326, 0.5014, 0.0543], ["Ga", 0.0008, 0.8347, 0.0539], ["Ga", 0.0017, 0.334, 0.054], ["N", 0.0, 0.5, 0.0674], ["N", 0.1667, 0.8333, 0.0674], ["N", 0.0, 0.0, 0.0674], ["N", 0.1667, 0.3333, 0.0674], ["N", 0.3333, 0.6667, 0.0674], ["N", 0.3333, 0.1667, 0.0674], ["N", 0.5, 0.5, 0.0674], ["N", 0.6667, 0.8333, 0.0674], ["N", 0.5, 0.0, 0.0674], ["N", 0.6667, 0.3333, 0.0674], ["N", 0.8333, 0.6667, 0.0674], ["N", 0.8333, 0.1667, 0.0674], ["Ga", 0.0, 0.5, 0.1081], ["Ga", 0.1667, 0.8333, 0.1081], ["Ga", 0.0, 0.0, 0.1081], ["Ga", 0.1667, 0.3333, 0.1081], ["Ga", 0.3333, 0.6667, 0.1081], ["Ga", 0.3333, 0.1667, 0.1081], ["Ga", 0.5, 0.5, 0.1081], ["Ga", 0.6667, 0.8333, 0.1081], ["Ga", 0.5, 0.0, 0.1081], ["Ga", 0.6667, 0.3333, 0.1081], ["Ga", 0.8333, 0.6667, 0.1081], ["Ga", 0.8333, 0.1667, 0.1081], ["N", 0.1667, 0.6667, 0.1214], ["N", 0.3333, 1.0, 0.1214], ["N", 0.1667, 0.1667, 0.1214], ["N", 0.3333, 0.5, 0.1214], ["N", 0.5, 0.8333, 0.1214], ["N", 0.5, 0.3333, 0.1214], ["N", 0.6667, 0.6667, 0.1214], ["N", 0.8333, 1.0, 0.1214], ["N", 0.6667, 0.1667, 0.1214], ["N", 0.8333, 0.5, 0.1214], ["N", 0.0, 0.8333, 0.1214], ["N", 1.0, 0.3333, 0.1214], ["Ga", 0.1667, 0.6667, 0.1621], ["Ga", 0.3333, 1.0, 0.1621], ["Ga", 0.1667, 0.1667, 0.1621], ["Ga", 0.3333, 0.5, 0.1621], ["Ga", 0.5, 0.8333, 0.1621], ["Ga", 0.5, 0.3333, 0.1621], ["Ga", 0.6667, 0.6667, 0.1621], ["Ga", 0.8333, 1.0, 0.1621], ["Ga", 0.6667, 0.1667, 0.1621], ["Ga", 0.8333, 0.5, 0.1621], ["Ga", 0.0, 0.8333, 0.1621], ["Ga", 1.0, 0.3333, 0.1621], ["N", 0.0, 0.5, 0.1755], ["N", 0.1667, 0.8333, 0.1755], ["N", 0.0, 0.0, 0.1755], ["N", 0.1667, 0.3333, 0.1755], ["N", 0.3333, 0.6667, 0.1755], ["N", 0.3333, 0.1667, 0.1755], ["N", 0.5, 0.5, 0.1755], ["N", 0.6667, 0.8333, 0.1755], ["N", 0.5, 0.0, 0.1755], ["N", 0.6667, 0.3333, 0.1755], ["N", 0.8333, 0.6667, 0.1755], ["N", 0.8333, 0.1667, 0.1755], ["Ga", 0.0, 0.5, 0.2162], ["Ga", 0.1667, 0.8333, 0.2162], ["Ga", 0.0, 0.0, 0.2162], ["Ga", 0.1667, 0.3333, 0.2162], ["Ga", 0.3333, 0.6667, 0.2162], ["Ga", 0.3333, 0.1667, 0.2162], ["Ga", 0.5, 0.5, 0.2162], ["Ga", 0.6667, 0.8333, 0.2162], ["Ga", 0.5, 0.0, 0.2162], ["Ga", 0.6667, 0.3333, 0.2162], ["Ga", 0.8333, 0.6667, 0.2162], ["Ga", 0.8333, 0.1667, 0.2162], ["N", 0.1667, 0.6667, 0.2295], ["N", 0.3333, 1.0, 0.2295], ["N", 0.1667, 0.1667, 0.2295], ["N", 0.3333, 0.5, 0.2295], ["N", 0.5, 0.8333, 0.2295], ["N", 0.5, 0.3333, 0.2295], ["N", 0.6667, 0.6667, 0.2295], ["N", 0.8333, 1.0, 0.2295], ["N", 0.6667, 0.1667, 0.2295], ["N", 0.8333, 0.5, 0.2295], ["N", 0.0, 0.8333, 0.2295], ["N", 1.0, 0.3333, 0.2295], ["H", 0.3333, 1.0, 0.2507], ["H", 0.1667, 0.1667, 0.2507], ["H", 0.3333, 0.5, 0.2507], ["H", 0.5, 0.8333, 0.2507], ["H", 0.6667, 0.6667, 0.2507], ["H", 0.6667, 0.1667, 0.2507], ["H", 0.8333, 0.5, 0.2507], ["H", 0.0, 0.8333, 0.2507], ["H", 1.0, 0.3333, 0.2507], ["O", 0.503, 0.8621, 0.871], ["O", 0.5693, 0.7067, 0.7497], ["Zn", 0.5191, 0.1295, 0.836], ["O", 0.4326, 0.3195, 0.7202], ["O", 0.7951, 0.1619, 0.768], ["O", 0.7843, 0.1543, 0.6195], ["Si", 0.3705, 0.292, 0.688], ["Si", 0.4174, 0.1065, 0.7705], ["Si", 0.9888, 0.2023, 0.8717], ["O", 0.5572, 0.5416, 0.962], ["N", 0.1184, 0.5882, 0.7747], ["O", 0.385, 0.2334, 0.7726], ["N", 0.5033, 0.2835, 0.6695], ["Si", 0.5534, 0.8337, 0.7604], ["Zn", 0.6637, 0.9999, 0.9412], ["O", 0.872, 0.7149, 0.9604], ["Zn", 0.6787, 0.84, 0.6698], ["Si", 0.3551, 0.8663, 0.951], ["O", 0.8221, 0.1766, 0.9636], ["Si", 0.1796, 0.433, 0.8378], ["N", 0.6069, 0.9164, 0.7914], ["N", 0.1456, 0.5682, 0.9203], ["Si", 0.9303, 0.8276, 0.75], ["O", 0.8191, 0.2915, 0.6655], ["N", 0.2265, 0.89, 0.9635], ["Si", 0.4422, 0.3717, 0.753], ["N", 0.1259, 0.9679, 0.8721], ["O", 0.0097, 0.7481, 0.7651], ["Zn", 0.6154, 0.2762, 0.6991], ["O", 0.3815, 0.761, 0.7622], ["Zn", 0.291, 0.5572, 0.7647], ["O", 0.3454, 0.2512, 0.8775], ["N", 0.6855, 0.0118, 0.668], ["Zn", 0.6281, 0.6832, 0.7163], ["Zn", 0.2201, 0.9941, 0.7161], ["O", 0.0566, 0.4785, 0.8308], ["Si", 0.0236, 0.802, 0.6336], ["O", 0.3191, 0.1513, 0.6212], ["Si", 0.3253, 0.8313, 0.6351], ["N", 0.1498, 0.4013, 0.9553], ["Zn", 0.3301, 0.7121, 0.8593], ["N", 0.259, 0.7606, 0.8238], ["Si", 0.2328, 0.0399, 0.9511], ["N", 0.178, 0.8188, 0.62], ["Si", 0.4682, 0.9604, 0.8898], ["N", 0.4024, 0.0412, 0.869], ["Zn", 0.1357, 0.5524, 0.6427], ["N", 0.2207, 0.1301, 0.6879], ["N", 0.8263, 0.7595, 0.8673], ["Zn", 0.1655, 0.8503, 0.8463], ["Si", 0.8448, 0.6894, 0.837], ["O", 0.3371, 0.4286, 0.7542], ["O", 0.7285, 0.1934, 0.7128], ["N", 0.8694, 0.334, 0.9188], ["O", 0.0225, 0.9514, 0.6237], ["O", 0.6121, 0.9553, 0.7355], ["Si", 0.1699, 0.7243, 0.9071], ["N", 0.6186, 0.0901, 0.9081], ["Zn", 0.22, 0.7829, 0.7534], ["Si", 0.1699, 0.6055, 0.8083], ["Si", 0.649, 0.0016, 0.634], ["O", 0.7062, 0.469, 0.7041], ["Si", 0.7163, 0.6325, 0.8909], ["O", 0.6362, 0.8145, 0.958], ["O", 0.6739, 0.3029, 0.8731], ["O", 0.718, 0.6304, 0.8133], ["Si", 0.6679, 0.4253, 0.8555], ["O", 0.7738, 0.5466, 0.9073], ["Zn", 0.4326, 0.8724, 0.8066], ["Zn", 0.1785, 0.0774, 0.65], ["Si", 0.9591, 0.9155, 0.8807], ["O", 0.1526, 0.7091, 0.8745], ["Si", 0.6887, 0.4858, 0.7968], ["Si", 0.8005, 0.1592, 0.6856], ["Zn", 0.5918, 0.4861, 0.6599], ["O", 0.5158, 0.5169, 0.6233], ["O", 0.0372, 0.9587, 0.7302], ["N", 0.3419, 0.8492, 0.9158], ["Si", 0.752, 0.5295, 0.7351], ["O", 0.6736, 0.3123, 0.9608], ["O", 0.2879, 0.5164, 0.8624], ["Zn", 0.8556, 0.7101, 0.6881], ["O", 0.3013, 0.9856, 0.7513], ["Si", 0.9792, 0.8433, 0.9399], ["Si", 0.8194, 0.3154, 0.9527], ["Si", 0.0516, 0.3848, 0.9222], ["Zn", 0.9238, 0.9376, 0.8078], ["O", 0.8827, 0.5032, 0.7412], ["Si", 0.8178, 0.3122, 0.6327], ["O", 0.8631, 0.8828, 0.7716], ["N", 0.0654, 0.9989, 0.958], ["O", 0.9236, 0.037, 0.8724], ["O", 0.601, 0.3662, 0.8237], ["Zn", 0.8905, 0.5692, 0.936], ["N", 0.4876, 0.9858, 0.6242], ["Zn", 0.8544, 0.3621, 0.8199], ["N", 0.3248, 0.6722, 0.6266], ["O", 0.8795, 0.0758, 0.813], ["O", 0.294, 0.0749, 0.919], ["N", 0.0291, 0.7909, 0.6683], ["Zn", 0.4084, 0.5676, 0.6476], ["O", 0.6431, 0.6902, 0.9119], ["O", 0.0947, 0.5829, 0.6775], ["Si", 0.2877, 0.0885, 0.8834], ["O", 0.3042, 0.8424, 0.6681], ["O", 0.8849, 0.6734, 0.6196], ["Zn", 0.2826, 0.3698, 0.8878], ["N", 0.8432, 0.4907, 0.7946], ["O", 0.968, 0.4311, 0.6202], ["O", 0.599, 0.5089, 0.8699], ["N", 0.8138, 0.7022, 0.728], ["O", 0.1707, 0.794, 0.7146], ["O", 0.7054, 0.1712, 0.8187], ["O", 0.9368, 0.4694, 0.9649], ["O", 0.6651, 0.8763, 0.6206], ["O", 0.8324, 0.5407, 0.8487], ["Zn", 0.4788, 0.1615, 0.6399], ["O", 0.854, 0.226, 0.8689], ["Zn", 0.0514, 0.1036, 0.7071], ["Si", 0.9622, 0.5779, 0.77], ["O", 0.3603, 0.1816, 0.9649], ["O", 0.094, 0.2687, 0.8443], ["Si", 0.2603, 0.5668, 0.9438], ["O", 0.9428, 0.1693, 0.693], ["N", 0.0876, 0.2946, 0.8992], ["O", 0.405, 0.5973, 0.9297], ["O", 0.2615, 0.5146, 0.8088], ["O", 0.0528, 0.7585, 0.9226], ["O", 0.3538, 0.4181, 0.6744], ["Si", 0.7483, 0.0742, 0.7991], ["Si", 0.5655, 0.6599, 0.9413], ["N", 0.5088, 0.9963, 0.9623], ["N", 0.6566, 0.671, 0.6768], ["N", 0.622, 0.4658, 0.7624], ["O", 0.5645, 0.1647, 0.7521], ["Si", 0.7521, 0.2366, 0.8922], ["O", 0.6881, 0.3253, 0.6207], ["O", 0.9859, 0.8105, 0.8227], ["Zn", 0.5138, 0.1566, 0.9407], ["Si", 0.1443, 0.7444, 0.6832], ["Si", 0.678, 0.118, 0.7444], ["O", 0.4225, 0.0503, 0.8009], ["O", 0.9161, 0.8855, 0.914], ["O", 0.3194, 0.7064, 0.9648]]}, "structure_after_r2scan": {"lattice_angstrom": [[9.567, 5.524, 0.0], [-9.567, 5.524, 0.0], [0.0, 0.0, 48.052]], "sites_fractional": [["Ga", 0.9977, 0.4955, 0.583], ["Ga", 0.1703, 0.8289, 0.5818], ["Ga", 0.0028, 0.9884, 0.5858], ["Ga", 0.1686, 0.3301, 0.5771], ["Ga", 0.3345, 0.6627, 0.587], ["Ga", 0.3327, 0.1615, 0.584], ["Ga", 0.5054, 0.4975, 0.5884], ["Ga", 0.6651, 0.8305, 0.5847], ["Ga", 0.4963, 0.9954, 0.5834], ["Ga", 0.667, 0.3307, 0.583], ["Ga", 0.8373, 0.6647, 0.584], ["Ga", 0.8296, 0.1586, 0.581], ["N", 0.1663, 0.6565, 0.5703], ["N", 0.335, 0.9982, 0.569], ["N", 0.1634, 0.1602, 0.5709], ["N", 0.3367, 0.498, 0.5719], ["N", 0.4979, 0.8282, 0.5705], ["N", 0.5007, 0.3315, 0.5713], ["N", 0.6697, 0.6663, 0.5719], ["N", 0.8386, 0.9959, 0.5714], ["N", 0.6645, 0.1618, 0.5696], ["N", 0.8332, 0.4959, 0.57], ["N", 0.0032, 0.8298, 0.5691], ["N", 0.9983, 0.3272, 0.5701], ["Ga", 0.1673, 0.6655, 0.53], ["Ga", 0.334, 0.9999, 0.5294], ["Ga", 0.1659, 0.1634, 0.5295], ["Ga", 0.3367, 0.503, 0.5302], ["Ga", 0.4995, 0.8326, 0.5303], ["Ga", 0.5002, 0.334, 0.5306], ["Ga", 0.6671, 0.6667, 0.531], ["Ga", 0.8342, 0.9982, 0.5303], ["Ga", 0.6649, 0.1658, 0.5294], ["Ga", 0.8331, 0.5002, 0.5297], ["Ga", 0.0002, 0.8327, 0.5295], ["Ga", 0.9988, 0.3331, 0.5288], ["N", 0.0, 0.5, 0.5165], ["N", 0.1667, 0.8333, 0.5165], ["N", 0.0, 0.0, 0.5165], ["N", 0.1667, 0.3333, 0.5165], ["N", 0.3333, 0.6667, 0.5165], ["N", 0.3333, 0.1667, 0.5165], ["N", 0.5, 0.5, 0.5165], ["N", 0.6667, 0.8333, 0.5165], ["N", 0.5, 0.0, 0.5165], ["N", 0.6667, 0.3333, 0.5165], ["N", 0.8333, 0.6667, 0.5165], ["N", 0.8333, 0.1667, 0.5165], ["Ga", 0.0, 0.5, 0.4758], ["Ga", 0.1667, 0.8333, 0.4758], ["Ga", 0.0, 0.0, 0.4758], ["Ga", 0.1667, 0.3333, 0.4758], ["Ga", 0.3333, 0.6667, 0.4758], ["Ga", 0.3333, 0.1667, 0.4758], ["Ga", 0.5, 0.5, 0.4758], ["Ga", 0.6667, 0.8333, 0.4758], ["Ga", 0.5, 0.0, 0.4758], ["Ga", 0.6667, 0.3333, 0.4758], ["Ga", 0.8333, 0.6667, 0.4758], ["Ga", 0.8333, 0.1667, 0.4758], ["N", 0.1667, 0.6667, 0.4625], ["N", 0.3333, 1.0, 0.4625], ["N", 0.1667, 0.1667, 0.4625], ["N", 0.3333, 0.5, 0.4625], ["N", 0.5, 0.8333, 0.4625], ["N", 0.5, 0.3333, 0.4625], ["N", 0.6667, 0.6667, 0.4625], ["N", 0.8333, 1.0, 0.4625], ["N", 0.6667, 0.1667, 0.4625], ["N", 0.8333, 0.5, 0.4625], ["N", 0.0, 0.8333, 0.4625], ["N", 1.0, 0.3333, 0.4625], ["Ga", 0.1667, 0.6667, 0.4218], ["Ga", 0.3333, 1.0, 0.4218], ["Ga", 0.1667, 0.1667, 0.4218], ["Ga", 0.3333, 0.5, 0.4218], ["Ga", 0.5, 0.8333, 0.4218], ["Ga", 0.5, 0.3333, 0.4218], ["Ga", 0.6667, 0.6667, 0.4218], ["Ga", 0.8333, 1.0, 0.4218], ["Ga", 0.6667, 0.1667, 0.4218], ["Ga", 0.8333, 0.5, 0.4218], ["Ga", 0.0, 0.8333, 0.4218], ["Ga", 1.0, 0.3333, 0.4218], ["N", 0.0, 0.5, 0.4084], ["N", 0.1667, 0.8333, 0.4084], ["N", 0.0, 0.0, 0.4084], ["N", 0.1667, 0.3333, 0.4084], ["N", 0.3333, 0.6667, 0.4084], ["N", 0.3333, 0.1667, 0.4084], ["N", 0.5, 0.5, 0.4084], ["N", 0.6667, 0.8333, 0.4084], ["N", 0.5, 0.0, 0.4084], ["N", 0.6667, 0.3333, 0.4084], ["N", 0.8333, 0.6667, 0.4084], ["N", 0.8333, 0.1667, 0.4084], ["Ga", 0.0, 0.5, 0.3677], ["Ga", 0.1667, 0.8333, 0.3677], ["Ga", 0.0, 0.0, 0.3677], ["Ga", 0.1667, 0.3333, 0.3677], ["Ga", 0.3333, 0.6667, 0.3677], ["Ga", 0.3333, 0.1667, 0.3677], ["Ga", 0.5, 0.5, 0.3677], ["Ga", 0.6667, 0.8333, 0.3677], ["Ga", 0.5, 0.0, 0.3677], ["Ga", 0.6667, 0.3333, 0.3677], ["Ga", 0.8333, 0.6667, 0.3677], ["Ga", 0.8333, 0.1667, 0.3677], ["N", 0.1667, 0.6667, 0.3544], ["N", 0.3333, 1.0, 0.3544], ["N", 0.1667, 0.1667, 0.3544], ["N", 0.3333, 0.5, 0.3544], ["N", 0.5, 0.8333, 0.3544], ["N", 0.5, 0.3333, 0.3544], ["N", 0.6667, 0.6667, 0.3544], ["N", 0.8333, 1.0, 0.3544], ["N", 0.6667, 0.1667, 0.3544], ["N", 0.8333, 0.5, 0.3544], ["N", 0.0, 0.8333, 0.3544], ["N", 1.0, 0.3333, 0.3544], ["H", 0.3333, 1.0, 0.3332], ["H", 0.1667, 0.1667, 0.3332], ["H", 0.3333, 0.5, 0.3332], ["H", 0.5, 0.8333, 0.3332], ["H", 0.6667, 0.6667, 0.3332], ["H", 0.6667, 0.1667, 0.3332], ["H", 0.8333, 0.5, 0.3332], ["H", 0.0, 0.8333, 0.3332], ["H", 1.0, 0.3333, 0.3332], ["Ga", 0.9949, 0.5001, 0.0019], ["Ga", 0.1734, 0.8434, 0.0011], ["Ga", 0.0122, 0.0038, 0.9964], ["Ga", 0.1623, 0.3416, 0.9936], ["Ga", 0.3332, 0.673, 0.004], ["Ga", 0.3386, 0.1747, 0.003], ["Ga", 0.5078, 0.507, 0.9993], ["Ga", 0.6638, 0.832, 0.9986], ["Ga", 0.5025, 0.0059, 0.001], ["Ga", 0.6657, 0.3349, 0.0005], ["Ga", 0.839, 0.6771, 0.9997], ["Ga", 0.8337, 0.1656, 0.0024], ["N", 0.1622, 0.6682, 0.014], ["N", 0.3395, 0.0084, 0.016], ["N", 0.1675, 0.1775, 0.0115], ["N", 0.3343, 0.5023, 0.0112], ["N", 0.5033, 0.837, 0.0144], ["N", 0.5055, 0.342, 0.0138], ["N", 0.672, 0.674, 0.0136], ["N", 0.8372, 0.9976, 0.0109], ["N", 0.6692, 0.171, 0.0146], ["N", 0.8294, 0.5055, 0.0135], ["N", 0.0051, 0.8392, 0.0139], ["N", 0.0007, 0.3353, 0.0135], ["Ga", 0.1651, 0.6672, 0.0545], ["Ga", 0.3343, 0.0008, 0.0551], ["Ga", 0.1652, 0.1683, 0.0527], ["Ga", 0.3326, 0.4981, 0.0529], ["Ga", 0.5017, 0.8346, 0.0545], ["Ga", 0.5012, 0.3347, 0.0543], ["Ga", 0.6678, 0.6679, 0.0538], ["Ga", 0.8342, 0.9983, 0.0529], ["Ga", 0.6664, 0.1671, 0.0545], ["Ga", 0.8321, 0.5011, 0.054], ["Ga", 0.0006, 0.8344, 0.0539], ["Ga", 0.0014, 0.3336, 0.0538], ["N", 0.0, 0.5, 0.0674], ["N", 0.1667, 0.8333, 0.0674], ["N", 0.0, 0.0, 0.0674], ["N", 0.1667, 0.3333, 0.0674], ["N", 0.3333, 0.6667, 0.0674], ["N", 0.3333, 0.1667, 0.0674], ["N", 0.5, 0.5, 0.0674], ["N", 0.6667, 0.8333, 0.0674], ["N", 0.5, 0.0, 0.0674], ["N", 0.6667, 0.3333, 0.0674], ["N", 0.8333, 0.6667, 0.0674], ["N", 0.8333, 0.1667, 0.0674], ["Ga", 0.0, 0.5, 0.1081], ["Ga", 0.1667, 0.8333, 0.1081], ["Ga", 0.0, 0.0, 0.1081], ["Ga", 0.1667, 0.3333, 0.1081], ["Ga", 0.3333, 0.6667, 0.1081], ["Ga", 0.3333, 0.1667, 0.1081], ["Ga", 0.5, 0.5, 0.1081], ["Ga", 0.6667, 0.8333, 0.1081], ["Ga", 0.5, 0.0, 0.1081], ["Ga", 0.6667, 0.3333, 0.1081], ["Ga", 0.8333, 0.6667, 0.1081], ["Ga", 0.8333, 0.1667, 0.1081], ["N", 0.1667, 0.6667, 0.1214], ["N", 0.3333, 1.0, 0.1214], ["N", 0.1667, 0.1667, 0.1214], ["N", 0.3333, 0.5, 0.1214], ["N", 0.5, 0.8333, 0.1214], ["N", 0.5, 0.3333, 0.1214], ["N", 0.6667, 0.6667, 0.1214], ["N", 0.8333, 1.0, 0.1214], ["N", 0.6667, 0.1667, 0.1214], ["N", 0.8333, 0.5, 0.1214], ["N", 0.0, 0.8333, 0.1214], ["N", 1.0, 0.3333, 0.1214], ["Ga", 0.1667, 0.6667, 0.1621], ["Ga", 0.3333, 1.0, 0.1621], ["Ga", 0.1667, 0.1667, 0.1621], ["Ga", 0.3333, 0.5, 0.1621], ["Ga", 0.5, 0.8333, 0.1621], ["Ga", 0.5, 0.3333, 0.1621], ["Ga", 0.6667, 0.6667, 0.1621], ["Ga", 0.8333, 1.0, 0.1621], ["Ga", 0.6667, 0.1667, 0.1621], ["Ga", 0.8333, 0.5, 0.1621], ["Ga", 0.0, 0.8333, 0.1621], ["Ga", 1.0, 0.3333, 0.1621], ["N", 0.0, 0.5, 0.1755], ["N", 0.1667, 0.8333, 0.1755], ["N", 0.0, 0.0, 0.1755], ["N", 0.1667, 0.3333, 0.1755], ["N", 0.3333, 0.6667, 0.1755], ["N", 0.3333, 0.1667, 0.1755], ["N", 0.5, 0.5, 0.1755], ["N", 0.6667, 0.8333, 0.1755], ["N", 0.5, 0.0, 0.1755], ["N", 0.6667, 0.3333, 0.1755], ["N", 0.8333, 0.6667, 0.1755], ["N", 0.8333, 0.1667, 0.1755], ["Ga", 0.0, 0.5, 0.2162], ["Ga", 0.1667, 0.8333, 0.2162], ["Ga", 0.0, 0.0, 0.2162], ["Ga", 0.1667, 0.3333, 0.2162], ["Ga", 0.3333, 0.6667, 0.2162], ["Ga", 0.3333, 0.1667, 0.2162], ["Ga", 0.5, 0.5, 0.2162], ["Ga", 0.6667, 0.8333, 0.2162], ["Ga", 0.5, 0.0, 0.2162], ["Ga", 0.6667, 0.3333, 0.2162], ["Ga", 0.8333, 0.6667, 0.2162], ["Ga", 0.8333, 0.1667, 0.2162], ["N", 0.1667, 0.6667, 0.2295], ["N", 0.3333, 1.0, 0.2295], ["N", 0.1667, 0.1667, 0.2295], ["N", 0.3333, 0.5, 0.2295], ["N", 0.5, 0.8333, 0.2295], ["N", 0.5, 0.3333, 0.2295], ["N", 0.6667, 0.6667, 0.2295], ["N", 0.8333, 1.0, 0.2295], ["N", 0.6667, 0.1667, 0.2295], ["N", 0.8333, 0.5, 0.2295], ["N", 0.0, 0.8333, 0.2295], ["N", 1.0, 0.3333, 0.2295], ["H", 0.3333, 1.0, 0.2507], ["H", 0.1667, 0.1667, 0.2507], ["H", 0.3333, 0.5, 0.2507], ["H", 0.5, 0.8333, 0.2507], ["H", 0.6667, 0.6667, 0.2507], ["H", 0.6667, 0.1667, 0.2507], ["H", 0.8333, 0.5, 0.2507], ["H", 0.0, 0.8333, 0.2507], ["H", 1.0, 0.3333, 0.2507], ["O", 0.496, 0.8474, 0.8718], ["O", 0.5728, 0.7104, 0.7535], ["Zn", 0.5113, 0.1229, 0.8367], ["O", 0.4184, 0.3056, 0.7205], ["O", 0.7827, 0.1634, 0.7692], ["O", 0.7901, 0.1596, 0.6206], ["Si", 0.3567, 0.2848, 0.6875], ["Si", 0.4004, 0.1054, 0.772], ["Si", 0.9807, 0.1922, 0.8711], ["O", 0.561, 0.5378, 0.9629], ["N", 0.1065, 0.5844, 0.7735], ["O", 0.3732, 0.236, 0.7738], ["N", 0.4931, 0.2784, 0.6706], ["Si", 0.5446, 0.8328, 0.7615], ["Zn", 0.6586, 0.9916, 0.9406], ["O", 0.871, 0.7092, 0.9611], ["Zn", 0.6577, 0.8424, 0.6748], ["Si", 0.3498, 0.8591, 0.9509], ["O", 0.8173, 0.1695, 0.9637], ["Si", 0.1682, 0.4236, 0.8364], ["N", 0.5932, 0.9184, 0.7922], ["N", 0.1426, 0.5596, 0.9205], ["Si", 0.9178, 0.8269, 0.7502], ["O", 0.8242, 0.2983, 0.6669], ["N", 0.2242, 0.8869, 0.9637], ["Si", 0.4312, 0.3689, 0.7527], ["N", 0.1192, 0.9543, 0.8731], ["O", 0.9954, 0.7446, 0.7643], ["Zn", 0.586, 0.264, 0.7034], ["O", 0.3723, 0.7571, 0.7611], ["Zn", 0.2748, 0.5522, 0.7625], ["O", 0.3405, 0.2392, 0.8767], ["N", 0.6859, 0.0207, 0.669], ["Zn", 0.6031, 0.6755, 0.7182], ["Zn", 0.216, 0.9951, 0.7168], ["O", 0.0443, 0.4686, 0.8299], ["Si", 0.0266, 0.8037, 0.6339], ["O", 0.3208, 0.1524, 0.621], ["Si", 0.3295, 0.8328, 0.6351], ["N", 0.1454, 0.3943, 0.9558], ["Zn", 0.3228, 0.7036, 0.8581], ["N", 0.245, 0.7494, 0.8235], ["Si", 0.2307, 0.0373, 0.9509], ["N", 0.1821, 0.8234, 0.6204], ["Si", 0.4627, 0.9488, 0.8897], ["N", 0.3969, 0.0296, 0.8695], ["Zn", 0.1483, 0.55, 0.644], ["N", 0.2101, 0.1209, 0.6881], ["N", 0.8186, 0.75, 0.8679], ["Zn", 0.1535, 0.8372, 0.846], ["Si", 0.8342, 0.6836, 0.8367], ["O", 0.3317, 0.4323, 0.7515], ["O", 0.7122, 0.1942, 0.7143], ["N", 0.8643, 0.3273, 0.9187], ["O", 0.0227, 0.9515, 0.6237], ["O", 0.6039, 0.9536, 0.7362], ["Si", 0.1655, 0.7149, 0.9069], ["N", 0.6128, 0.0824, 0.9082], ["Zn", 0.2123, 0.7836, 0.7544], ["Si", 0.1566, 0.5962, 0.8072], ["Si", 0.6534, 0.0061, 0.635], ["O", 0.6862, 0.4632, 0.7039], ["Si", 0.7094, 0.6229, 0.8912], ["O", 0.6357, 0.8089, 0.9588], ["O", 0.6672, 0.2964, 0.8729], ["O", 0.7067, 0.6263, 0.8132], ["Si", 0.6588, 0.4178, 0.8551], ["O", 0.7654, 0.5373, 0.9082], ["Zn", 0.4161, 0.87, 0.8064], ["Zn", 0.1827, 0.0764, 0.6498], ["Si", 0.9527, 0.9057, 0.8809], ["O", 0.1447, 0.697, 0.8745], ["Si", 0.6786, 0.4828, 0.7964], ["Si", 0.794, 0.1661, 0.6881], ["Zn", 0.6019, 0.4898, 0.6663], ["O", 0.5187, 0.5158, 0.625], ["O", 0.0154, 0.9376, 0.7252], ["N", 0.337, 0.8402, 0.9159], ["Si", 0.7371, 0.5269, 0.7344], ["O", 0.6674, 0.3019, 0.9609], ["O", 0.2779, 0.506, 0.8609], ["Zn", 0.908, 0.7571, 0.6962], ["O", 0.2775, 0.9844, 0.7537], ["Si", 0.9775, 0.8362, 0.9401], ["Si", 0.8141, 0.3072, 0.9523], ["Si", 0.0475, 0.3764, 0.9214], ["Zn", 0.9177, 0.9392, 0.809], ["O", 0.8698, 0.5033, 0.7398], ["Si", 0.8221, 0.3169, 0.6342], ["O", 0.8739, 0.9044, 0.7714], ["N", 0.0625, 0.993, 0.9583], ["O", 0.9183, 0.0274, 0.8723], ["O", 0.5914, 0.3624, 0.8233], ["Zn", 0.887, 0.5604, 0.9357], ["N", 0.4914, 0.989, 0.6245], ["Zn", 0.8438, 0.36, 0.8189], ["N", 0.33, 0.6759, 0.6268], ["O", 0.866, 0.0726, 0.8144], ["O", 0.2931, 0.0696, 0.9191], ["N", 0.0398, 0.7962, 0.6684], ["Zn", 0.4284, 0.5786, 0.6525], ["O", 0.6413, 0.6845, 0.9126], ["O", 0.1034, 0.5852, 0.6782], ["Si", 0.2818, 0.0767, 0.8831], ["O", 0.3123, 0.8444, 0.6682], ["O", 0.8878, 0.6742, 0.6202], ["Zn", 0.272, 0.3551, 0.8847], ["N", 0.834, 0.4902, 0.7939], ["O", 0.9731, 0.4348, 0.6213], ["O", 0.5903, 0.4989, 0.8706], ["N", 0.7952, 0.7001, 0.7283], ["O", 0.1738, 0.7961, 0.7147], ["O", 0.695, 0.1703, 0.8197], ["O", 0.9301, 0.4606, 0.9652], ["O", 0.6716, 0.8834, 0.6212], ["O", 0.8228, 0.5344, 0.8482], ["Zn", 0.4815, 0.165, 0.6406], ["O", 0.8458, 0.215, 0.8689], ["Zn", 0.0461, 0.1056, 0.7054], ["Si", 0.9502, 0.575, 0.7688], ["O", 0.3569, 0.1781, 0.9651], ["O", 0.0861, 0.2598, 0.8437], ["Si", 0.2565, 0.559, 0.944], ["O", 0.9278, 0.1708, 0.7], ["N", 0.0805, 0.2835, 0.8988], ["O", 0.4046, 0.5914, 0.9318], ["O", 0.2467, 0.5045, 0.8071], ["O", 0.0499, 0.7486, 0.9235], ["O", 0.3258, 0.4, 0.674], ["Si", 0.7367, 0.0728, 0.8], ["Si", 0.5657, 0.6541, 0.942], ["N", 0.5046, 0.9884, 0.9623], ["N", 0.594, 0.6588, 0.6786], ["N", 0.6108, 0.4618, 0.7619], ["O", 0.5451, 0.1555, 0.7531], ["Si", 0.7458, 0.2294, 0.8917], ["O", 0.6917, 0.3276, 0.6216], ["O", 0.9746, 0.8075, 0.8228], ["Zn", 0.5104, 0.1466, 0.9385], ["Si", 0.1543, 0.747, 0.6832], ["Si", 0.6644, 0.1147, 0.7456], ["O", 0.4057, 0.0489, 0.8023], ["O", 0.9133, 0.8772, 0.9145], ["O", 0.3118, 0.6991, 0.9651]]}, "definitions": "The barrier for holes is the channel's valence edge less the insulator's, and that for electrons is the insulator's conduction edge less the channel's. By our own rule, the glass's valence edge passes over one filled level for every 20 anions, which in oxides usually puts it 0.2 to 0.7 eV under the highest, and with nitrogen can put it further. Its conduction edge passes over up to as many empty levels that are spread over fewer than ten atoms.", "run_times": ["r²SCAN and HSE06 on the channel's crystal (4 atoms): 11 s on 16 vCPUs (Intel Xeon).", "melt, quench and vibrations of the glass with PET-MAD, 6 runs (127 atoms): 2,992 to 5,861 s each on 4 vCPUs (AMD EPYC).", "r²SCAN relaxation of the glass in the DFT code, 6 runs (127 atoms): 244 to 773 s each on 16 vCPUs (AMD EPYC, Intel Xeon).", "levels of the glass in the DFT code, once with HSE06 and twice with dielectric-dependent PBE0, 6 runs (127 atoms): 293 to 656 s each on 16 vCPUs (AMD EPYC, Intel Xeon).", "melt and quench of the insulator on the channel with PET-MAD, 10 runs (312 atoms): 905 to 1,688 s each on 16 vCPUs (AMD EPYC, Intel Xeon).", "r²SCAN relaxation of the stack in the DFT code, 10 runs (402 atoms): 441 to 1,373 s each on 16 vCPUs (AMD EPYC, Intel Xeon)."]}